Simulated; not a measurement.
{"formula": "La2Cu2Al", "space_group": "C2/c", "property": "orbital make-up of the electronic states", "method": {"name": "r²SCAN, with Löwdin's projections of the states", "program": "our DFT code", "known_error": "In our tests on 61 crystals, our DFT code and VASP agreed within 0.05 eV on a centre and 1 point on a share nine times in ten, but another choice of orbitals often changes a share by 10 to 60% of itself, and typically moves a centre by 0.1 eV, or by 0.3 for an early metal's d and 0.7 for a metal's p."}, "notes": ["Our DFT code projects the states on free atoms' orbitals, made orthogonal by Löwdin's method, and our own script averages over energy, so counts and shares are approximate.", "A shell's centre is the mean energy of the middle 80% of its filled states, over all its element's atoms, and its marks are the means around their 10% and 90% points. Its count includes its share of the bonds, so a formally empty shell has one too.", "Energies are from the Fermi level, and states are counted down to −12 eV, or −17 for La 5d and Al 3p. A shell may have gaps between its marks, so its centre is a mean and needn't be a level. Weight in a distant band can pull a mark far out, and the centre too.", "Densities of states are of both spins, and are converged to about 5%, except beside narrow peaks and in dips. Those at the Fermi level are averaged over about 0.1 eV, so beside a steep edge they take in its tail.", "The rest of the states lies in shells that aren't named, such as most elements' outer s, or in no orbital, as between the atoms. Most metals' empty p shells aren't projected on, so their neighbours' counts and shares take in part of that weight.", "The d shell of La is wide enough to take in part of the neighbours' states, so its weight in the filled states and at the Fermi level can be too high.", "The f shell of La is empty in the free atom, so its count is mixed in from other states, and its weight in the filled states and at the Fermi level depends much on the projection."], "values": {"filled_shells": {"La 5d": {"electrons_per_atom": 2.3, "centre_eV": -2.01, "lower_mark_eV": -4.8, "upper_mark_eV": -0.2}, "La 4f": {"electrons_per_atom": 0.2, "centre_eV": -1.55, "lower_mark_eV": -3.7, "upper_mark_eV": -0.2}, "Cu 3d": {"electrons_per_atom": 9.7, "centre_eV": -3.33, "lower_mark_eV": -3.8, "upper_mark_eV": -2.7}, "Al 3p": {"electrons_per_atom": 2.4, "centre_eV": -1.9, "lower_mark_eV": -4.3, "upper_mark_eV": -0.4}}, "states_at_the_fermi_level_per_eV_per_atom": 0.67, "mean_states_per_eV_per_atom_in_ranges_from_the_fermi_level": {"−1.5 to 0 eV": 0.65, "−0.3 to 0 eV": 0.74, "0 to 0.3 eV": 0.9, "0 to 1.5 eV": 0.93}, "shares_at_the_fermi_level_percent": {"La 5d": 60, "Al 3p": 12, "La 4f": 6, "Cu 3d": 5, "the rest": 17}, "states_at_the_fermi_level_per_eV_per_atom_of_its_element": {"La 5d": 1.01, "La 4f": 0.1, "Cu 3d": 0.087, "Al 3p": 0.4}}, "structure": {"cell": {"a": 9.94, "b": 5.732, "c": 8.211, "beta": 105.33}, "sites": [["La", "8f", 0.1476, 0.1557, 0.1508], ["Cu", "8f", 0.1365, 0.3627, 0.4975], ["Al", "4e", 0, 0.6449, 0.25]], "relaxed_in": "r²SCAN", "starting_structure": "a calculated one from the Alexandria database"}, "ground_state": {"method": "r²SCAN", "program": "our DFT code", "energy_above_hull_meV_per_atom": 17, "magnetic_order": "none"}, "notes_on_the_results": {"notes": ["Within 1.5 eV of the Fermi level the density of states, per eV and atom and averaged over about 0.1 eV, is highest (1.17) at +0.45 eV. Within 1.5 eV of the Fermi level it is lowest (0.56) at −1.20 eV.", "The remaining notes are on the crystal's structure and ground state.", "Another structure of this formula, one from Alexandria in space group Immm, lies 7 meV per atom below the crystal."]}, "run_times": {"this_property": ["Our DFT code, r²SCAN single point with density of states (10 atoms, 320 k-points, 1,764-point k-mesh for the density of states): 50 s on 16 vCPUs (AMD EPYC)."]}}